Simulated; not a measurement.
{"formula": "NdCuOSe", "space_group": "P4/nmm", "property": "Bader charges", "method": {"name": "r²SCAN, with Bader's analysis of the density", "program": "our DFT code", "known_error": "In our tests on ten compounds of lanthanides with 4f in the core, our DFT code's charge on the lanthanide was 0.03 to 0.08 e higher than VASP's, and no other element's differed by more."}, "notes": ["A Bader charge is not an oxidation state: in a salt it's usually smaller, and in an alloy it also counts how the atoms share the space.", "Our own script averages the atoms' charges, and gives any maximum of the density on a bond between two like atoms of a non-metal or metalloid to those atoms.", "The remaining notes are on the crystal's structure and ground state.", "Nd is calculated as trivalent, with its 4f electrons held in the core, so their moment and levels are left out. Its PAW file is pslibrary's, regenerated with an added f projector that was set by agreement with VASP.", "r²SCAN puts Cu's and Ag's filled d levels too high, so such a compound's gap is typically 0.6 to 1.1 eV too narrow, and can close."], "values": {"mean_charges_e": {"Nd": 2.1, "Cu": 0.35, "O": -1.38, "Se": -1.06}, "mean_basin_volumes_Å3": {"Nd": 17.5, "Cu": 13.6, "O": 12.9, "Se": 26.2}}, "structure": {"origin_choice": 2, "cell": {"a": 3.997, "c": 8.78}, "sites": [["Nd", "2c", 0.25, 0.25, 0.3628], ["Cu", "2a", 0.75, 0.25, 0], ["O", "2b", 0.75, 0.25, 0.5], ["Se", "2c", 0.25, 0.25, 0.8279]], "relaxed_in": "r²SCAN", "starting_structure": "a calculated one, made by putting other elements into a structure from the Materials Project or the Crystallography Open Database and relaxing it with the learned potential PET-OMat"}, "ground_state": {"method": "r²SCAN", "program": "our DFT code", "energy_above_hull_meV_per_atom": 0, "magnetic_order_without_4f_moments": "none"}, "run_times": {"this_property": ["Our DFT code, r²SCAN single point with Bader charges (8 atoms, 294 k-points): 19 s on 4 vCPUs (Intel Xeon)."]}}